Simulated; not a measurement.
{"formula": "SrBeAsH", "space_group": "P3m1", "property": "spin–orbit splittings at the band edges", "method": {"name": "r²SCAN with spin–orbit coupling", "program": "dft", "known_error": "In our tests on 11 semiconductors with no atom heavier than tellurium, r²SCAN's split-off energies were typically 5% under the measured ones (in Carrier and Wei, arXiv:cond-mat/0403409), while its gaps are usually too narrow, and its spin splittings have had only one test against measurement (Sakano et al., arXiv:1205.3005)."}, "notes": ["The bands, and so the gap, were made self-consistent with spin–orbit coupling, with no atom moved.", "Coordinates of k are in the reciprocal axes of the conventional cell.", "The remaining notes are on the crystal's structure and ground state.", "The gap in r²SCAN is typically 20 to 30% too narrow, by our tests."], "values": {"r²SCAN_gap_without_the_coupling_eV": 1.88, "r²SCAN_gap_with_the_coupling_eV": 1.84, "valence_top_at": "near k = (0.03, 0, 0.49)", "conduction_bottom_at": "M", "valence_split_off_energy_eV": 0.24, "valence_spin_splitting_meV": 54, "valence_spin_splitting_coefficient_α_eV_Å": 0.7, "conduction_spin_splitting_meV": 0, "conduction_spin_splitting_coefficient_α_eV_Å": 0.08}, "structure": {"cell": {"a": 3.999, "c": 4.719}, "sites": [["Sr", "1a", 0, 0, 0], ["Be", "1b", "1/3", "2/3", 0.4327], ["As", "1c", "2/3", "1/3", 0.5339], ["H", "1b", "1/3", "2/3", 0.1236]], "relaxed_in": "r²SCAN", "starting_structure": "a calculated one from the Alexandria database"}, "ground_state": {"method": "r²SCAN", "program": "dft", "energy_above_hull_meV_per_atom": 0, "magnetic_order": "none"}, "notes_on_the_results": {"notes": ["Without the coupling, the valence edge at A has three levels within 290 meV. With it, the second pair of levels there lies 229 meV lower than the first, and the third 427 meV lower. That fits one threefold level which the crystal field has split, with a split-off energy of 242 meV, though the levels' orbitals weren't examined.", "Without the coupling, the conduction edge isn't a threefold level that lies clear of the other bands, so it gets no split-off energy.", "Spins at the valence edge: the band's two branches lie 54 meV apart. The edge lies 0.051 Å⁻¹ from A, where time reversal makes them meet, and 24 meV higher than the band there. Near A they part by 2αk, with a linear coefficient α of 0.70 eV Å across [0 0 1] and next to nothing along it. The spins circle round the point at right angles to k, in Rashba's pattern. Their component along any one axis makes up at most 50% of their squared length, with each direction of k weighted by its splitting squared. Rashba's pattern makes up 100% of the spins' squared length, with the same weights.", "Spins at the conduction edge: the band's two branches lie within 1 meV of each other. Near M they part by 2αk, with a linear coefficient α of 0.08 eV Å along [0 1 0], under 0.05 roughly along [1 0 3], and next to nothing at right angles to both. The spins mix Rashba's pattern with Dresselhaus's. Their component along any one axis makes up at most 80% of their squared length, with each direction of k weighted by its splitting squared. The points that are equivalent to it, or nearly, have other axes, and over them all the share is 50%. Rashba's pattern makes up 46% of the spins' squared length, with the same weights."]}, "run_times": {"this_property": ["r²SCAN+SOC single point with band energies (4 atoms, 144 k-points, with a search for the band edges over many further k-points): 10 s on 4 vCPUs (Intel Xeon)."]}}